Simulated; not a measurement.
{"material": "amorphous SiO₂/largely crystalline HfO₂ with an oxide layer of 75% Ac and 25% Eu", "family": "dipole layers between amorphous silica and largely crystalline hafnia", "design": {"dopant": "Eu", "codopant": "Ac", "share": 75}, "added_cations_1e14_per_cm2": {"Ac": 5.44, "Eu": 1.81}, "method": "Learned potentials made this structure. NEP89 quenched the two films, and PET-MAD relaxed them, and then, with every mass set to 25 u, melted the middle of the stack at 5000 K, held it at 3200 K for 4.5 ps, cooled it to 1400 K in 9 ps and then to 100 K, and relaxed it. r²SCAN in VASP at 420 eV (PAW, Γ point, dipole correction) then relaxed it for up to 12 steps, towards 0.12 eV/Å. Atoms tagged 0 stayed where the potentials put them, and those tagged 2 moved as one body. A threshold shift is the vacuum step of a blank, which is the same stack with a layer of HfO₂, less this stack's. The learned potential is poor for open 4f shells, so it melted Y in place of Eu, and only the DFT relaxation tells the two apart. There Eu is trivalent, with its 4f electrons held in the core, so their levels are left out of the gap. Our DFT code has no PAW file of Eu, Gd or Yb with 4f in the core, so VASP calculated these cells. The undoped ones are our DFT code's.", "check_against_measurements": "This method missed its check: for six elements, differences between mean shifts were 0.32 V off, where 0.25 was allowed and predicting no change gives 0.44. That supports a large change's direction, and not its size. The other quantities are unchecked. No measured shift was compared for Ac. No measured shift was compared for Eu.", "limits": "There is no silicon channel, gate metal or fixed charge, and the layer was put at the interface by hand. The potentials have no explicit long-range electrostatics. PET-MAD's energies favour large dipoles more than r²SCAN's do, so it probably exaggerates differences between layers. The slab's free faces can set its gap. The melt's height is fixed by an assumed volume for each oxide, which the added thickness mostly repeats.", "note": "This is one small glass. Its step scatters from glass to glass by 0.6 to 1.2 V, depending on the layer, so only the mean of many is a prediction. A state's shares are of its weight inside VASP's PAW spheres, and another division would give other shares.", "zero_of_the_shifts": "The blank only adds HfO₂ to HfO₂, which should shift nothing, yet its vacuum step lies 0.26 ± 0.05 V from that of the stack with no layer, for an unknown cause. So the zero of these shifts is unsure by about that much, and those from the blank were mostly more negative than the measured ones.", "threshold_shift_of_all_cells_V": {"mean": -0.591, "standard_error": 0.068, "cells": 127, "mean_from_the_stack_with_no_layer": -0.326}, "r2SCAN": {"vacuum_step_hafnia_less_silica_eV": -1.277, "slab_gap_eV": 4.27, "highest_filled_state_shares": {"O": 0.93, "Si": 0.01, "Hf": 0.01, "Eu": 0.0, "Ac": 0.05}, "lowest_empty_state_shares": {"O": 0.13, "Si": 0.0, "Hf": 0.86, "Eu": 0.01, "Ac": 0.0}, "threshold_shift_V": -0.403, "largest_force_left_eV_per_angstrom": 0.197, "dopants": {"Ac": {"effective_coordination_number": 5.87, "oxygen_bond_angstrom": 2.533, "share_of_its_oxygens_on_Si": 0.54, "share_of_its_oxygens_on_Hf": 0.57}, "Eu": {"effective_coordination_number": 5.74, "oxygen_bond_angstrom": 2.309, "share_of_its_oxygens_on_Si": 0.38, "share_of_its_oxygens_on_Hf": 0.77}}, "Si_O_Si_bridges": 39, "oxygens_on_one_Si": 18, "O_O_bonds": 0}, "structure_from_the_learned_potentials": {"cell_angstrom": [10.5, 10.5, 30.0], "elements": "O O Si O O Si O Si Si O O O Si O O O O O O O O O O Si O O O O O Si Si O Si Si O O O O Si O O O O Si Si O Si Si Si O O Si Si O Si O O O Si O O O Si O Si O O Si O O O Si O O Hf O O O Hf O Hf O O O O O O Hf O O Hf O O O O O Hf O Hf O Hf O Hf O Hf Hf O Hf Hf Hf O Hf O O Hf O O Hf O Hf O Hf O O O O O O O O Hf Hf O Hf O O O O Hf O Hf O O O O O Eu Ac Ac Ac O O O O O Ac Eu O O O Ac O O Ac", "tags": "10111001000001111011110001100110010111100010001010000010110100100001101012122121121112211211112112221122221222212121212211221221111211122221121211111111111111111111", "positions_angstrom": [[6.82, 6.286, 10.751], [4.267, 9.809, 8.854], [1.284, 10.169, 12.248], [9.006, 2.61, 13.97], [1.692, 10.185, 10.621], [1.011, 0.326, 6.806], [6.202, 9.382, 6.933], [5.085, 1.052, 11.275], [4.406, 6.244, 7.275], [1.91, 1.123, 5.705], [3.037, 5.492, 7.666], [6.726, 3.792, 5.245], [10.164, 8.204, 6.694], [1.268, 6.614, 9.901], [6.817, 9.333, 14.126], [4.84, 2.382, 12.169], [1.198, 3.016, 14.274], [7.624, 4.59, 7.664], [4.139, 9.28, 14.922], [8.938, 5.144, 13.281], [0.382, 0.997, 12.831], [3.676, 1.131, 10.318], [8.337, 10.475, 7.924], [10.288, 6.881, 9.235], [7.386, 8.302, 8.972], [1.871, 4.029, 9.437], [7.393, 8.65, 11.632], [5.408, 3.419, 7.527], [9.9, 5.67, 8.229], [3.213, 0.066, 14.531], [8.201, 3.749, 13.095], [10.489, 1.35, 7.512], [3.357, 1.663, 6.232], [2.013, 5.301, 10.505], [8.288, 2.269, 6.592], [1.198, 4.917, 11.863], [3.556, 5.281, 10.98], [6.388, 4.742, 16.178], [7.651, 7.593, 10.424], [9.252, 4.658, 5.742], [2.946, 2.609, 7.512], [0.332, 9.541, 6.08], [6.654, 3.878, 13.582], [2.288, 4.052, 7.841], [7.985, 3.82, 6.273], [8.599, 2.178, 9.228], [7.479, 2.494, 10.338], [4.647, 9.438, 7.312], [2.835, 10.456, 9.431], [0.233, 6.815, 6.058], [1.908, 10.267, 8.03], [6.268, 4.406, 8.516], [8.918, 1.454, 7.83], [4.84, 5.424, 5.909], [10.492, 1.929, 14.205], [10.433, 8.205, 8.308], [3.756, 1.638, 14.766], [6.44, 3.738, 9.962], [7.622, 9.087, 7.587], [9.257, 7.15, 10.448], [4.16, 0.255, 6.459], [5.475, 5.844, 8.484], [6.196, 8.936, 12.714], [4.175, 7.852, 7.065], [10.364, 5.351, 6.697], [8.543, 8.26, 6.534], [1.026, 4.237, 6.84], [6.123, 6.124, 17.001], [4.81, 6.913, 16.396], [4.233, 2.712, 5.315], [6.501, 1.22, 10.472], [5.255, 3.833, 5.93], [7.307, 7.23, 16.96], [6.69, 0.741, 24.694], [4.34, 0.74, 19.351], [6.693, 4.24, 24.704], [1.438, 0.739, 24.695], [8.491, 2.579, 18.982], [2.734, 9.481, 24.326], [0.434, 2.419, 18.905], [6.671, 6.02, 20.578], [9.46, 2.489, 22.935], [6.269, 1.892, 15.773], [0.604, 4.154, 21.002], [3.356, 0.176, 17.721], [9.131, 7.741, 24.747], [6.738, 5.987, 22.743], [5.139, 3.398, 15.152], [5.483, 4.313, 20.876], [6.734, 9.491, 22.737], [4.405, 4.081, 18.888], [0.23, 0.798, 21.043], [1.893, 10.426, 15.447], [5.609, 7.678, 21.122], [6.739, 2.497, 22.741], [8.237, 3.066, 11.616], [9.058, 6.961, 18.033], [1.486, 5.985, 22.743], [2.736, 2.485, 24.328], [6.69, 7.742, 24.696], [6.725, 9.333, 20.523], [8.181, 4.636, 20.603], [7.986, 9.487, 24.321], [4.206, 9.483, 22.935], [0.072, 0.739, 23.221], [7.987, 2.487, 24.325], [4.253, 5.045, 13.999], [7.987, 5.988, 24.328], [2.735, 5.982, 24.33], [0.072, 7.738, 23.222], [3.88, 7.735, 24.753], [1.572, 6.253, 20.529], [3.884, 4.233, 24.755], [8.926, 4.979, 17.7], [5.32, 7.735, 23.225], [0.303, 7.812, 21.187], [4.209, 5.985, 22.942], [9.704, 4.181, 19.441], [1.438, 7.734, 24.698], [0.075, 4.238, 23.225], [3.079, 2.546, 19.279], [1.371, 9.435, 20.587], [9.131, 0.735, 24.746], [9.458, 9.489, 22.929], [0.101, 6.057, 19.197], [3.879, 0.73, 24.748], [1.489, 2.495, 22.741], [2.973, 5.208, 19.608], [2.179, 7.123, 14.769], [5.569, 0.622, 21.09], [4.088, 7.046, 14.537], [5.326, 4.237, 23.229], [7.862, 7.6, 19.724], [1.603, 2.256, 20.634], [2.392, 7.965, 19.685], [4.211, 2.487, 22.941], [1.485, 9.486, 22.739], [9.134, 4.236, 24.748], [5.32, 0.735, 23.223], [8.14, 0.265, 20.378], [9.471, 0.71, 19.011], [1.442, 4.238, 24.703], [0.483, 9.856, 18.793], [9.459, 5.988, 22.939], [4.003, 3.721, 16.858], [5.267, 7.521, 12.898], [5.495, 5.234, 11.973], [2.526, 2.837, 12.311], [6.404, 9.88, 16.36], [1.945, 8.586, 17.072], [5.852, 5.665, 18.583], [10.279, 1.489, 15.743], [5.569, 2.326, 18.899], [0.626, 8.8, 12.631], [10.25, 7.77, 16.783], [0.236, 6.629, 13.344], [6.976, 2.434, 20.565], [5.246, 10.13, 12.052], [2.726, 0.077, 12.948], [8.351, 0.379, 17.433], [2.076, 2.04, 16.783], [2.771, 0.467, 20.654], [5.702, 9.732, 18.872], [8.252, 2.81, 16.507]]}, "structure_after_r2SCAN": {"cell_angstrom": [10.5, 10.5, 30.0], "elements": "O O Si O O Si O Si Si O O O Si O O O O O O O O O O Si O O O O O Si Si O Si Si O O O O Si O O O O Si Si O Si Si Si O O Si Si O Si O O O Si O O O Si O Si O O Si O O O Si O O Hf O O O Hf O Hf O O O O O O Hf O O Hf O O O O O Hf O Hf O Hf O Hf O Hf Hf O Hf Hf Hf O Hf O O Hf O O Hf O Hf O Hf O O O O O O O O Hf Hf O Hf O O O O Hf O Hf O O O O O Eu Ac Ac Ac O O O O O Ac Eu O O O Ac O O Ac", "tags": "10111001000001111011110001100110010111100010001010000010110100100001101012122121121112211211112112221122221222212121212211221221111211122221121211111111111111111111", "positions_angstrom": [[6.883, 6.146, 10.592], [4.267, 9.809, 8.854], [1.22, 10.012, 12.159], [9.071, 2.531, 13.869], [1.644, 10.11, 10.544], [1.011, 0.326, 6.806], [6.202, 9.382, 6.933], [5.069, 0.95, 11.352], [4.406, 6.244, 7.275], [1.91, 1.123, 5.705], [3.037, 5.492, 7.666], [6.726, 3.792, 5.245], [10.164, 8.204, 6.694], [1.278, 6.602, 9.858], [6.846, 9.01, 14.063], [4.785, 2.252, 12.286], [1.236, 2.838, 14.23], [7.624, 4.59, 7.664], [4.116, 8.981, 14.775], [8.797, 5.113, 13.229], [0.393, 0.893, 12.716], [3.675, 1.058, 10.368], [8.337, 10.475, 7.924], [10.288, 6.881, 9.235], [7.386, 8.302, 8.972], [1.829, 4.013, 9.42], [7.329, 8.543, 11.553], [5.408, 3.419, 7.527], [9.9, 5.67, 8.229], [3.17, -0.236, 14.409], [8.207, 3.659, 13.048], [10.489, 1.35, 7.512], [3.357, 1.663, 6.232], [1.97, 5.29, 10.514], [8.288, 2.269, 6.592], [1.16, 4.894, 11.862], [3.532, 5.206, 10.915], [6.368, 4.366, 16.001], [7.655, 7.507, 10.369], [9.252, 4.658, 5.742], [2.946, 2.609, 7.512], [0.332, 9.541, 6.08], [6.658, 3.607, 13.5], [2.288, 4.052, 7.841], [7.985, 3.82, 6.273], [8.599, 2.178, 9.228], [7.465, 2.436, 10.334], [4.647, 9.438, 7.312], [2.827, 10.42, 9.436], [0.233, 6.815, 6.058], [1.908, 10.267, 8.03], [6.268, 4.406, 8.516], [8.918, 1.454, 7.83], [4.84, 5.424, 5.909], [10.514, 1.778, 14.108], [10.433, 8.205, 8.308], [3.706, 1.316, 14.659], [6.39, 3.64, 9.924], [7.622, 9.087, 7.587], [9.26, 7.134, 10.431], [4.16, 0.255, 6.459], [5.475, 5.844, 8.484], [6.157, 8.747, 12.656], [4.175, 7.852, 7.065], [10.364, 5.351, 6.697], [8.543, 8.26, 6.534], [1.026, 4.237, 6.84], [6.167, 5.757, 16.806], [4.905, 6.641, 16.213], [4.233, 2.712, 5.315], [6.493, 1.172, 10.558], [5.255, 3.833, 5.93], [7.419, 6.786, 16.772], [6.78, 0.304, 24.464], [4.41, 0.336, 19.167], [6.784, 3.803, 24.474], [1.529, 0.302, 24.465], [8.648, 2.171, 18.782], [2.825, 9.044, 24.096], [0.555, 2.001, 18.717], [6.752, 5.605, 20.336], [9.551, 2.052, 22.705], [6.219, 1.539, 15.526], [0.671, 3.732, 20.794], [3.53, -0.198, 17.491], [9.222, 7.304, 24.517], [6.829, 5.55, 22.512], [5.116, 3.022, 14.892], [5.57, 3.903, 20.669], [6.825, 9.054, 22.507], [4.481, 3.669, 18.654], [0.302, 0.363, 20.84], [1.856, 10.094, 15.34], [5.703, 7.242, 20.923], [6.83, 2.06, 22.51], [8.287, 3.063, 11.538], [9.178, 6.545, 17.755], [1.577, 5.548, 22.512], [2.827, 2.048, 24.098], [6.781, 7.305, 24.466], [6.812, 8.879, 20.305], [8.279, 4.258, 20.335], [8.077, 9.05, 24.091], [4.297, 9.046, 22.705], [0.163, 0.302, 22.991], [8.078, 2.05, 24.095], [4.263, 4.801, 13.873], [8.078, 5.551, 24.097], [2.826, 5.546, 24.1], [0.162, 7.301, 22.991], [3.971, 7.298, 24.522], [1.666, 5.842, 20.298], [3.975, 3.796, 24.524], [9.046, 4.568, 17.478], [5.412, 7.298, 22.994], [0.379, 7.375, 20.977], [4.3, 5.548, 22.712], [9.816, 3.79, 19.207], [1.529, 7.298, 24.467], [0.166, 3.801, 22.995], [3.2, 2.15, 19.166], [1.406, 9.012, 20.37], [9.222, 0.298, 24.516], [9.549, 9.052, 22.699], [0.227, 5.657, 18.943], [3.97, 0.293, 24.518], [1.58, 2.058, 22.511], [3.051, 4.799, 19.392], [2.233, 6.865, 14.706], [5.639, 0.198, 20.89], [4.109, 6.754, 14.384], [5.416, 3.8, 22.999], [7.936, 7.176, 19.505], [1.67, 1.825, 20.418], [2.473, 7.563, 19.51], [4.302, 2.05, 22.711], [1.576, 9.049, 22.508], [9.225, 3.799, 24.518], [5.411, 0.298, 22.992], [8.227, -0.2, 20.129], [9.525, 0.282, 18.753], [1.533, 3.8, 24.473], [0.498, 9.372, 18.587], [9.55, 5.551, 22.708], [4.015, 3.371, 16.685], [5.234, 7.335, 12.752], [5.516, 5.076, 11.863], [2.434, 2.78, 12.192], [6.247, 9.57, 16.238], [2.058, 8.203, 16.898], [5.893, 5.287, 18.391], [10.281, 1.251, 15.606], [5.648, 1.907, 18.634], [0.474, 8.683, 12.51], [10.316, 7.23, 16.375], [0.088, 6.615, 13.542], [7.07, 2.023, 20.32], [5.237, 10.01, 12.081], [2.684, -0.231, 12.844], [8.362, -0.039, 17.253], [2.094, 1.727, 16.629], [2.807, 0.021, 20.401], [5.741, 9.295, 18.73], [8.19, 2.447, 16.343]]}, "run_times": ["melt and quench of 2 cells with the learned potential PET-MAD, 64 runs (164 atoms): 3,180 to 7,196 s each on 4 vCPUs (AMD EPYC).", "r²SCAN relaxation in VASP, 128 runs (164 atoms): 1,221 to 12,076 s each on 16 vCPUs (AMD EPYC, Intel Xeon).", "HSE06 single point in VASP, 4 runs (164 atoms): 1,514 to 2,201 s each on 16 vCPUs (AMD EPYC)."]}